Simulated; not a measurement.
{"formula": "Li3BiI6", "space_group": "C2", "property": "refractive index and optical absorption", "method": {"name": "r²SCAN with spin–orbit coupling, by independent particles, with the shift that would give HSE06's gap without the coupling, and without excitons, local fields or phonons", "program": "dft", "known_error": "In our tests it missed 15 measured gaps of compounds of Tl, Pb or Bi by 0.4 eV on average, mostly too low, and eight refractive indices were 4% too high."}, "notes": ["Each transition is smeared by 0.1 eV, which limits how well an onset is placed.", "The remaining notes are on the crystal's structure and ground state.", "Without spin–orbit coupling, the gap in r²SCAN+rVV10 of a compound of Pb, Bi or Po can be far wider than the real one, as it is in PbTe and Bi₂Te₃.", "With spin–orbit coupling a gap in r²SCAN+rVV10 is usually too narrow, so it needn't be nearer the real one than the gap without."], "structure": {"cell": {"a": 7.403, "b": 12.886, "c": 7.391, "beta": 109.22}, "sites": [["Li", "2a", 0, 0, 0], ["Li", "2a", 0, 0.3424, 0], ["Li", "2b", 0, 0.5187, 0.5], ["Bi", "2a", 0, 0.6691, 0], ["I", "4c", 0.2462, 0.5001, 0.2569], ["I", "4c", 0.2394, 0.1666, 0.2495], ["I", "4c", 0.2461, 0.3425, 0.7556]], "relaxed_in": "r²SCAN+rVV10", "starting_structure": "a calculated one, made by putting other elements into a structure from the Materials Project or the Crystallography Open Database and relaxing it with the learned potential PET-OMat"}, "values": {"refractive_index_at_long_wavelengths": 2.4, "electronic_permittivity": 5.74, "refractive_index_at_589_nm": 2.78, "refractive_index_at_589_nm_by_polarisation": {"nearly perpendicular to the ab plane": 2.72, "at 7° from a": 2.79, "along b": 2.82}, "birefringence_at_long_wavelengths": 0.056, "birefringence_at_589_nm": 0.099, "abbe_number": null, "onset_of_direct_absorption_at_1_per_μm_eV": 2.48, "onset_above_band_gap_eV": 0.09, "onset_of_direct_absorption_at_10_per_μm_eV": 2.51, "direct_absorption_at_589_nm_per_μm": 0, "efficiency_of_an_ideal_solar_cell_0.5_μm_thick_by_direct_absorption_percent": 12.4}, "ground_state": {"method": "r²SCAN+rVV10", "program": "dft", "energy_above_hull_meV_per_atom": 8, "magnetic_order": "none"}, "notes_on_the_results": {"notes": ["Every transition is moved up by 0.36 eV, which without the coupling would make the least direct gap 3.44 eV, as in HSE06. The coupling narrows r²SCAN's least direct gap by 0.97 eV, to 2.12 eV, which the shift makes 2.48 eV. It narrows r²SCAN's band gap by 0.90 eV, and the same change turns the 3.29 eV in HSE06 into 2.39 eV.", "All polarisations reach 1 per μm together, at 2.48 eV.", "Up to 9 eV, the mean ε₂, smoothed by 0.1 eV, has peaks of 7.0 at 2.8 eV, 6.2 at 4.3 eV and 7.8 at 7.7 eV.", "The mean index rises by 0.8227 from 656 to 486 nm, for an Abbe number of 2.2, which doesn't count, since the crystal absorbs at or near those wavelengths.", "Sunlight (AM1.5G) offers 7.6 mA/cm² above the band gap of 2.39 eV, of which a film 500 nm thick on a mirror, with no reflection at its front, absorbs 6.5 by direct transitions. With only the radiative loss of a perfect absorber with that gap, a film's efficiency would be 12.4%.", "Without the coupling, by the same functional and shift, absorption would reach 1 per μm at 3.44 eV, which is 0.15 eV above its band gap of 3.29 eV; the spread between polarisations would be 0.10 eV; the index at 589 nm would be 2.49; the Abbe number would be 9.1; a film's efficiency would be 1.4%."]}, "run_times": {"this_property": ["r²SCAN single point, 2 runs (10 atoms): 14 s (3×3×3 k-mesh) and 42 s (5×5×5 k-mesh) on 4 vCPUs (Intel Xeon).", "r²SCAN single point with band energies (10 atoms, 3×3×3 k-mesh, bands at 78 k-points): 13 s on 16 vCPUs (Intel Xeon).", "r²SCAN single point with band energies, 2 runs (10 atoms, 3×3×3 k-mesh): 31 s (bands at 34 k-points) and 43 s (bands at 53 k-points) on 4 vCPUs (Intel Xeon).", "HSE06 single point with band energies (10 atoms, 3×3×3 k-mesh, bands at 11 k-points): 20 s on 16 vCPUs (AMD EPYC).", "r²SCAN+SOC single point with band energies (10 atoms, 3×3×3 k-mesh, with a search for the band edges over many further k-points): 19 s on 16 vCPUs (Intel Xeon).", "r²SCAN+SOC single point with independent-particle optics (10 atoms, 36 k-points, 972-point k-mesh for the optics, 242 bands): 13 min on 16 vCPUs (Intel Xeon).", "r²SCAN single point with independent-particle optics (10 atoms, 36 k-points, 972-point k-mesh for the optics, 121 bands): 90 s on 16 vCPUs (Intel Xeon).", "r²SCAN single point with independent-particle optics (10 atoms, 60 k-points, 30-point k-mesh for the optics, 121 bands, k·p interpolation between the k-points): 3.0 min on 4 vCPUs (Intel Xeon).", "Together these used 4.5 vCPU-hours."]}}